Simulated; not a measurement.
{"formula": "FrNaCdS2", "space_group": "I-4m2", "property": "relaxed structure and formation energy", "method": {"name": "r²SCAN+rVV10", "program": "dft", "known_error": "On compounds with a large volume per atom in our tests, it missed measured formation enthalpies by 0.06 eV per atom and volumes by 1.7% on average."}, "notes": ["A learned potential took the relaxation's first steps, and DFT finished it. No distortion of lower symmetry was looked for, except any that an order of spins or orbitals brings, so the crystal may be unstable against one.", "The values with spin–orbit coupling rest on a further run, with no atom moved. All the others leave it out.", "The hull is built from a list of measured and predicted phases of these elements, in the same method. Most of those were relaxed by a learned potential and then loosely by DFT, which in a few left the potential's cell as it was.", "Our list of phases has no other structure of this formula, so none was compared.", "Nearly all the compounds of Fr from which the hull is built are copies of like elements' compounds, so a missing competing phase is likelier than usual.", "Francium has no stable isotope, so this crystal is radioactive.", "The gap in r²SCAN+rVV10 is typically 20 to 30% too narrow, by our tests."], "values": {"formation_energy_eV_per_atom": -1.146, "energy_above_hull_meV_per_atom": 0, "band_gap_eV": 2.05, "gap_is_direct": true, "least_direct_gap_eV": 2.05, "density_g_per_cm3": 5.02, "volume_Å3_per_atom": 27.94, "magnetic_order": "none", "formation_energy_with_spin_orbit_eV_per_atom": -1.146, "band_gap_with_spin_orbit_eV": 2.02, "least_direct_gap_with_spin_orbit_eV": 2.02, "dimensions_of_bonding": 3, "is_polar": false, "nearest_neighbours_Å": {"Cd–S": 2.64, "Na–S": 2.64, "Fr–S": 3.79}, "neighbours": {"Fr": "8 S at 3.79 Å [FrS₈ cube]", "Na": "4 S at 2.64 Å and 4 Cd at 3.13 Å [NaS₄ tetrahedron, angles 107 to 114°]", "Cd": "4 S at 2.64 Å and 4 Na at 3.13 Å [CdS₄ tetrahedron, angles 107 to 114°]", "S": "2 Na at 2.64 Å, 2 Cd at 2.64 Å and 4 Fr at 3.79 Å"}, "lowest_mixture_of_other_formulas": [{"formula": "Fr2Cd3S4", "space_group": "Ibam", "share_of_atoms": 0.45, "formation_energy_eV_per_atom": -1.044, "structure_is_by_analogy": true}, {"formula": "Na2S", "space_group": "Fm-3m", "share_of_atoms": 0.3, "formation_energy_eV_per_atom": -1.271, "structure_is_from": "the Materials Project"}, {"formula": "Fr2CdS2", "space_group": "Ibam", "share_of_atoms": 0.25, "formation_energy_eV_per_atom": -1.165, "structure_is_by_analogy": true}], "energy_above_that_mixture_meV_per_atom": -3}, "structure": {"cell": {"a": 4.42, "c": 14.302}, "sites": [["Fr", "2a", 0, 0, 0], ["Na", "2c", 0, 0.5, 0.25], ["Cd", "2d", 0, 0.5, 0.75], ["S", "4e", 0, 0, 0.3506]], "relaxed_in": "r²SCAN+rVV10", "before_relaxation": {"source": "a guess, made by putting other elements into another crystal's structure, with its cell estimated from like compounds, by learned potentials and a fit to DFT's volumes", "space_group": "I-4m2", "cell": {"a": 4.457, "c": 14.481}, "sites": [["Fr", "2a", 0, 0, 0], ["Na", "2c", 0, 0.5, 0.25], ["Cd", "2d", 0, 0.5, 0.75], ["S", "4e", 0, 0, 0.3506]]}}, "notes_on_the_results": {"notes": ["Through its 4 S, Na shares edges with 4 Cd, and corners with 4 Na (Na–S–Na 114°). Through its 4 S, Cd shares edges with 4 Na, and corners with 4 Cd (Cd–S–Cd 114°). That count leaves out Fr.", "The formation energy is relative to bcc Fr (a calculated form, as the solid has never been made), bcc Na, hcp Cd and orthorhombic S₈.", "The relaxed crystal is itself among the listed phases, one built by analogy with a form of CsNaCdS₂.", "No moments survive from a start with parallel spins.", "The band gap is direct, at Γ."]}, "run_times": {"relaxation_and_ground_state": ["The learned potential PET-MAD, first guess at the structure, which DFT may not use (5 atoms): 14 s on 4 vCPUs (AMD EPYC).", "r²SCAN+rVV10 single point, 3 runs (5 atoms): from 15 s (75 k-points) to 50 s (75 k-points, spin-polarised) on 4 vCPUs (Intel Xeon), summing to 84 s.", "r²SCAN+rVV10 relaxation (5 atoms, 75 k-points, 5 steps): 84 s on 4 vCPUs (Intel Xeon).", "r²SCAN+rVV10 single point with band energies, 2 runs (5 atoms, 75 k-points): 15 s (bands at 3 k-points) and 23 s (bands at 54 k-points) on 4 vCPUs (Intel Xeon).", "r²SCAN+rVV10+SOC single point with band energies (5 atoms, 75 k-points, bands at 8 k-points): 44 s on 4 vCPUs (Intel Xeon).", "Together these used 18 vCPU-minutes."]}}